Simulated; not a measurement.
{"formula": "Ta4Nb5In", "space_group": "P4/mmm", "property": "Bader charges", "method": {"name": "r²SCAN, with Bader's analysis of the density", "program": "our DFT code", "known_error": "In our tests on over 100 crystals, our DFT code's and VASP's mean charges of an element differed by 0.01 e in the median, and by about 0.3 e at most, in perchlorates, where our DFT code's match a calculation with all the electrons."}, "notes": ["Sites are numbered by element in the order of the structure's list, and are given only where an element's atoms differ by 0.05 e or more.", "A Bader charge is not an oxidation state: in a salt it's usually smaller, and in an alloy it also counts how the atoms share the space.", "Our own script averages the atoms' charges, and gives any maximum of the density on a bond between two like atoms of a non-metal or metalloid to those atoms.", "Electrons between the atoms, as in an electride, count as an atom's unless the density has a maximum there.", "The values leave out spin–orbit coupling."], "structure": {"cell": {"a": 3.356, "c": 16.293}, "sites": [["Ta", "2g", 0, 0, 0.0984], ["Ta", "2g", 0, 0, 0.2995], ["Nb", "1c", 0.5, 0.5, 0], ["Nb", "2h", 0.5, 0.5, 0.2015], ["Nb", "2h", 0.5, 0.5, 0.393], ["In", "1b", 0, 0, 0.5]], "relaxed_in": "r²SCAN", "starting_structure": "a calculated one from the Alexandria database"}, "values": {"mean_charges_e": {"Ta": -0.08, "Nb": 0.19, "In": -0.61}, "charges_of_unlike_sites_e": {"Ta1": -0.11, "Ta2": -0.05, "Nb1": 0.07, "Nb2": 0.17, "Nb3": 0.25}, "mean_basin_volumes_Å3": {"Ta": 18.9, "Nb": 17.4, "In": 21.1}}, "ground_state": {"method": "r²SCAN", "program": "our DFT code", "energy_above_hull_meV_per_atom": 37, "magnetic_order": "none"}, "run_times": {"this_property": ["Our DFT code, r²SCAN single point with Bader charges (10 atoms, 484 k-points): 55 s on 4 vCPUs (AMD EPYC)."]}}